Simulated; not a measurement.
{"formula": "La6MgZn3", "space_group": "P2_1/m", "property": "plasma frequency and Fermi velocity", "method": {"name": "r²SCAN", "program": "The DFT code and BoltzTraP2 26.3.1", "known_error": "In our tests on 28 metals, its plasma frequencies missed the measured ones by 13% in the median and were mostly too high, most of all in the magnets Fe and FeSn, at 1.7 and 2.6 times the measured."}, "notes": ["BoltzTraP2 interpolated the bands from 5426 irreducible k-points. The sums over the Fermi surface are at 300 K, without spin–orbit coupling. The plasma frequency is Drude's, unscreened. All electrons are taken to have one mean free path λ, which isn't calculated. Correlations that make electrons heavier are left out."], "values": {"plasma_frequency_eV": 1.73, "rms_fermi_velocity_1e5_m_per_s": 1.85, "resistivity_times_mean_free_path_1e-16_ohm_m2": 33.3, "lowest_plasma_frequency_eV": 1.57, "highest_plasma_frequency_eV": 1.81, "resistivity_times_mean_free_path_along_best_axis_1e-16_ohm_m2": 30.2, "resistivity_times_mean_free_path_along_worst_axis_1e-16_ohm_m2": 39.0}, "structure": {"cell": {"a": 9.646, "b": 5.331, "c": 11.805, "beta": 107.1}, "sites": [["La", "2e", 0.0317, 0.25, 0.4093], ["La", "2e", 0.2141, 0.25, 0.991], ["La", "2e", 0.3832, 0.25, 0.3497], ["La", "2e", 0.3995, 0.25, 0.6166], ["La", "2e", 0.6844, 0.25, 0.2135], ["La", "2e", 0.8602, 0.25, 0.8196], ["Mg", "2e", 0.5402, 0.25, 0.9132], ["Zn", "2e", 0.125, 0.25, 0.714], ["Zn", "2e", 0.7295, 0.25, 0.5261], ["Zn", "2e", 0.9598, 0.25, 0.1225]], "relaxed_in": "r²SCAN", "starting_structure": "a calculated one from the Alexandria database"}, "ground_state": {"method": "r²SCAN", "program": "dft", "energy_above_hull_meV_per_atom": 33, "magnetic_order": "none"}, "notes_on_the_results": {"notes": ["The plasma frequency is 1.81 eV along b, 1.80 at 18° from the normal to the ab plane and 1.57 at 18° from a, with a root mean square of 1.73. On their own k-mesh, these sums have 0.97 states per eV and atom at the Fermi level.", "The resistivity times λ is 30.2 × 10⁻¹⁶ Ω m² along b, 31.9 at 19° from the normal to the ab plane and 39.0 at 19° from a, with a harmonic mean of 33.3."]}, "run_times": {"this_property": ["r²SCAN single point with band energies, 16 runs (20 atoms, 80 k-points): from 33 s (bands at 44 k-points) to 2.4 min (bands at 1,086 k-points) on 16 vCPUs, summing to 26 min.", "BoltzTraP2, band interpolation and Boltzmann transport, 5 runs (20 atoms): from 2 s (13 bands, 44 irreducible k-points) to 22 s (14 bands, 1,950 irreducible k-points) on 4 vCPUs (AMD EPYC), summing to 34 s.", "BoltzTraP2, band interpolation and Boltzmann transport (20 atoms, 14 bands, 5,426 irreducible k-points): 1.9 min on 32 vCPUs (AMD EPYC).", "Together these used 8.0 vCPU-hours."]}}